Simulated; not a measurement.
{"formula": "C11H14N4", "space_group": "P-1", "property": "refractive index and optical absorption", "method": {"name": "r²SCAN+rVV10 by independent particles, moved to HSE06's gap, without excitons, local fields, phonons or spin–orbit coupling", "program": "dft", "known_error": "In our tests on three crystals of molecules or rare-gas atoms the refractive index was 6 to 9% too high, partly because their relaxed cells are denser than the measured ones."}, "notes": ["Local fields, which are strong in a molecule or a molecular ion, would lower the index most along its bonds, and can halve the birefringence.", "The onsets rest on HSE06's gap, which is too narrow in such crystals, and leave out excitons, which lower a real edge and so take back much of that error, or reverse it. In our two tests, that gap lay 0.3 and 0.4 eV above the measured edge of absorption.", "Coordinates of k are in the reciprocal axes of the conventional cell.", "The remaining notes are on the crystal's structure and ground state.", "In a crystal of molecules, the gap in r²SCAN+rVV10 was typically 35 to 45% narrower than by G₀W₀ in our tests."], "structure": {"cell": {"a": 8.276, "b": 8.406, "c": 8.938, "alpha": 71.22, "beta": 89.4, "gamma": 58.14}, "sites": [["C", "2i", -0.0108, 0.1915, 0.1619], ["C", "2i", 0.198, 0.6745, 0.3862], ["C", "2i", 0.207, 0.9158, 0.4307], ["C", "2i", 0.2196, 0.483, 0.3994], ["C", "2i", 0.2082, 0.2339, 0.9913], ["C", "2i", 0.243, 0.0427, 0.4893], ["C", "2i", 0.2733, 0.7137, 0.5003], ["C", "2i", 0.2855, 0.2216, 0.8508], ["C", "2i", 0.4156, 0.3051, 0.0737], ["C", "2i", 0.4345, 0.2498, 0.8276], ["C", "2i", 0.4979, 0.7055, 0.0591], ["H", "2i", -0.0045, 0.2893, 0.2139], ["H", "2i", 0.017, 0.1684, 0.9335], ["H", "2i", 0.1085, 0.1652, 0.5044], ["H", "2i", 0.1609, 0.763, 0.8636], ["H", "2i", 0.1519, 0.4395, 0.4958], ["H", "2i", 0.1544, 0.4961, 0.287], ["H", "2i", 0.2299, 0.1847, 0.767], ["H", "2i", 0.3045, 0.1106, 0.4029], ["H", "2i", 0.3428, 0.9519, 0.6056], ["H", "2i", 0.3725, 0.3589, 0.4306], ["H", "2i", 0.3635, 0.609, 0.6178], ["H", "2i", 0.3801, 0.6837, 0.0738], ["H", "2i", 0.4629, 0.34, 0.1649], ["H", "2i", 0.5, 0.2366, 0.7228], ["N", "2i", 0.0606, 0.2058, 0.0158], ["N", "2i", 0.0909, 0.8419, 0.2552], ["N", "2i", 0.0977, 0.9868, 0.2844], ["N", "2i", 0.2736, 0.2739, 0.1015]], "relaxed_in": "r²SCAN+rVV10", "starting_structure": "a measured one from the Crystallography Open Database"}, "values": {"refractive_index_at_long_wavelengths": 1.76, "electronic_permittivity": 3.08, "refractive_index_at_589_nm": 1.8, "refractive_index_at_589_nm_by_polarisation": {"at 57° from b": 1.67, "at 23° from c": 1.81, "at 30° from a": 1.91}, "birefringence_at_long_wavelengths": 0.213, "birefringence_at_589_nm": 0.241, "abbe_number": 26, "onset_of_direct_absorption_at_1_per_μm_eV": 4.4, "onset_above_band_gap_eV": 0.02, "onset_of_direct_absorption_at_10_per_μm_eV": 4.46, "direct_absorption_at_589_nm_per_μm": 0, "efficiency_of_an_ideal_solar_cell_0.5_μm_thick_by_direct_absorption_percent": 0.0}, "ground_state": {"method": "r²SCAN+rVV10", "program": "dft", "energy_above_hull_meV_per_atom": 170, "magnetic_order": "none"}, "notes_on_the_results": {"notes": ["Every transition is moved up by 0.83 eV, which makes the least direct gap 4.39 eV, as in HSE06. That is also its band gap, to within 0.02 eV.", "The transition across r²SCAN+rVV10's least direct gap, at the zone-boundary point k = (0.5, 0.5, 0.5), is forbidden or nearly so: its Kane energy 2|p|²/m is under 0.01 eV. The first transition at that point whose mean Kane energy is 1 eV or more lies 0.85 eV higher. But absorption is strong just above that gap, so the transition across the least direct gap doesn't describe the edge.", "Some polarisation reaches 1 per μm at 4.39 eV, and at 5.17 eV all of them do, a spread of 0.77 eV. The first polarisation lies at 40° from c and the last nearly perpendicular to the ac plane, 85° apart. In between, the strongest absorption falls back to 0.00 per μm, at 4.93 eV.", "Up to 11 eV, the mean ε₂, smoothed by 0.1 eV, has peaks of 1.6 at 4.7 eV, 3.5 at 5.3 eV, 4.0 at 6.5 eV and 3.9 at 7.3 eV.", "The remaining notes are on the crystal's structure and ground state.", "Its volume ends 9% smaller than in the measured structure from which it began. The calculation leaves out thermal and zero-point expansion."]}, "run_times": {"this_property": ["HSE06 single point with band energies (58 atoms, 12 k-points, bands at 6 k-points): 17 s on 16 vCPUs (AMD EPYC).", "r²SCAN+rVV10 single point with independent-particle optics (58 atoms, 48 k-points, 206 bands, k·p interpolation between the k-points): 73 s on 16 vCPUs (Intel Xeon).", "r²SCAN+rVV10 single point with independent-particle optics (58 atoms, 48 k-points, 1 k-point for the optics, 84 empty bands): 39 s on 16 vCPUs (Intel Xeon).", "Together these used 34 vCPU-minutes."]}}